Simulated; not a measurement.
{"formula": "Hf2IrZn", "space_group": "P4/mmm", "property": "electric field gradients and quadrupole couplings", "method": {"name": "r²SCAN", "program": "dft", "known_error": "These runs use's own PAW data, which differ from the ground state's."}, "notes": ["The gradients are for atoms at rest. Vzz is the tensor's principal value of largest size. A coupling is the size of eQVzz/h, for the isotope's tabulated quadrupole moment Q (Stone, IAEA, INDC(NDS)-0833, 2021).", "Spin–orbit coupling is left out, which can move the gradients at and beside Hf and Ir. In our tests it moved some heavy elements' by next to nothing, and Bi's in Bi₂Se₃ by over half."], "caution": "Some of these results are doubtful; see the notes after them.", "structure": {"cell": {"a": 3.307, "c": 6.416}, "sites": [["Hf", "2g", 0, 0, 0.2454], ["Ir", "1c", 0.5, 0.5, 0], ["Zn", "1d", 0.5, 0.5, 0.5]], "relaxed_in": "r²SCAN", "starting_structure": "a calculated one from the Alexandria database"}, "values": {"sites": {"Hf": {"Vzz_1e21_V_per_m2": -0.99, "asymmetry": 0.0, "isotope": "177Hf", "quadrupole_coupling_size_MHz": 81.1, "highest_NQR_line_MHz": 17.4}, "Ir": {"Vzz_1e21_V_per_m2": -16.3, "asymmetry": 0.0, "Vzz_axis": "along c", "isotope": "191Ir", "quadrupole_coupling_size_MHz": 321, "highest_NQR_line_MHz": 161}, "Zn": {"Vzz_1e21_V_per_m2": 2.63, "asymmetry": 0.0, "isotope": "67Zn", "quadrupole_coupling_size_MHz": 7.75, "highest_NQR_line_MHz": 2.32}}}, "ground_state": {"method": "r²SCAN", "program": "dft", "energy_above_hull_meV_per_atom": 87, "magnetic_order": "none"}, "notes_on_the_results": {"notes": ["By Löwdin's projections in the DFT code, Ir's d orbitals hold 8.01 electrons, and dxy + dx²−y² − (dxz + dyz)/2 − dz² is +0.01, with z along the axis of Vzz. These counts move charge from anions to cations, so they compare only between sites with like neighbours, and to about 0.03 electron. A positive imbalance makes Vzz more positive, but uneven p orbitals, which aren't counted, often outweigh it.", "The gradient at Ir is less sure than the known error says.", "At Hf and Zn, a coarser mesh of k-points may change the gradient by up to a quarter, or by 0.04 × 10²¹ V/m² where it is small.", "The remaining notes are on the crystal's structure and ground state.", "The crystal lies 87 meV per atom above another structure of this formula, one built by analogy with a form of Zr₂IrZn, in space group P2_1/m."]}, "run_times": {"this_property": ["r²SCAN single point with electric field gradients (4 atoms, 13,824 k-points): 2.1 min on 4 vCPUs (Intel Xeon).", "r²SCAN single point with electric field gradients on a coarser k-mesh as a check (4 atoms, 5,776 k-points): 53 s on 4 vCPUs (Intel Xeon).", "r²SCAN single point (4 atoms, 2,800 k-points): 45 s on 4 vCPUs (Intel Xeon).", "Together these used 15 vCPU-minutes."]}}